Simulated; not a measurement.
{"material": "amorphous Ni₇₀Ca₁₅Si₁₅", "family": "amorphous metals", "design": {"base": "Ni", "second": "Si", "second_percent": 15, "third": "Ca", "third_percent": 15, "fourth": null, "fourth_percent": 0}, "nominal_atomic_percent": {"Ca": 15.0, "Ni": 70.0, "Si": 15.0}, "method": "One cell of this glass, which learned potentials quenched from the melt and DFT then relaxed. One cell's values scatter about the glass's. So fast a quench leaves more disorder than a real glass has, and the composition may really crystallise or unmix. VASP then calculated the cells in r²SCAN at one k-point, without spin. A cell counts as relaxed if no force is over 0.15 eV/Å. For the moduli, our DFT code relaxed the atoms of this cell further, to a tolerance of 0.01 eV/Å, in r²SCAN at one k-point, at VASP's volume and with spin treated as in VASP. Atoms moved by up to 0.29 Å, so the moduli are of a slightly different structure from the other values'. Our DFT code then relaxed the atoms again under each of six strains, at ±1%. A cell gives no moduli if an atom then moves by over 0.15 Å. One k-point is coarse for a metal, so a finer mesh could move the moduli either way. The moduli are Voigt's averages, an upper bound. Neighbours are counted within the mean of their solid-angle shells, and their means are over the atoms. The mean bond length averages each kind of bond's median. The formation energy is from the elements' crystals and molecules, whose runs had their own cutoff and k-meshes, with no correction.", "check_against_measurements": {"summary": "Against measurements on amorphous metals, this method's mean error, and its root-mean-square error in a change, were: density 3% high and 9% (31 cases); Young's modulus 9% low and 17% (58 cases, and 2 with no value). Over amorphous materials of all sorts, they were 1% high and 2% for 50 bond lengths, and 1% high and 13% for 53 coordination numbers. No formation energy or thermal conductivity was compared. Magnetisations were compared almost only for alloys rich in Fe, Co and Ni. The spins start parallel, so a dilute alloy can keep a moment here and really be no ferromagnet, as Co₄₅Y₅₅ did, with 0.12 T. Moduli for which DFT relaxed the atoms under strain, as here, weren't compared with measurements. In those that were, a learned potential proposed how the atoms shift, which relaxes them less fully, and so gives stiffer values. So this record's method is probably further below measured moduli, on average, than that comparison shows.", "properties": {"density": {"bar": "missed, with an error in a change of 9%, against a bar of 5.5% and 80% for predicting no change", "least_change_taken_as_resolved": "10%"}, "Young's modulus": {"bar": "unchecked", "least_change_taken_as_resolved": "22%"}}}, "atoms_in_the_cell": {"Ca": 15, "Ni": 70, "Si": 15}, "density_g_per_cm3": 6.28, "youngs_modulus_gpa": 97.5, "mean_coordination": 11.52, "mean_bond_length_angstrom": 2.64, "formation_energy_ev_per_atom": -0.22, "bulk_modulus_gpa": 126.698, "shear_modulus_gpa": 35.539, "failures": [], "structure_from_the_learned_potential": {"cubic_cell_side_angstrom": 11.082, "positions_angstrom": {"Ca": [[8.54, 3.985, 6.555], [9.572, 3.139, 1.267], [2.099, 7.645, 5.359], [1.605, 4.385, 4.996], [7.275, 1.17, 2.665], [4.668, 9.446, 6.067], [9.177, 10.426, 0.669], [3.835, 10.325, 10.278], [10.224, 7.882, 9.357], [0.618, 2.476, 7.482], [6.811, 7.981, 1.216], [5.609, 4.659, 8.69], [6.362, 0.941, 8.037], [4.183, 3.151, 3.305], [10.189, 8.656, 6.061]], "Ni": [[8.211, 6.695, 7.413], [7.526, 3.889, 10.494], [2.767, 5.934, 2.774], [8.295, 5.811, 0.474], [6.359, 7.207, 3.974], [4.493, 3.803, 0.495], [6.415, 0.082, 0.033], [2.461, 0.951, 2.577], [10.413, 1.103, 9.865], [1.053, 10.12, 4.148], [5.284, 5.68, 2.444], [4.827, 7.71, 10.264], [3.034, 0.501, 7.535], [5.942, 5.676, 0.086], [0.967, 2.966, 2.512], [6.644, 0.079, 5.216], [8.445, 1.549, 5.393], [8.099, 1.589, 10.143], [6.556, 9.325, 9.78], [7.234, 7.042, 9.677], [1.504, 6.755, 7.939], [2.017, 8.202, 10.092], [4.661, 4.013, 6.134], [10.544, 5.356, 10.941], [9.171, 1.448, 7.822], [10.479, 0.465, 5.616], [0.569, 3.099, 10.447], [4.315, 5.956, 4.624], [10.644, 5.254, 8.268], [8.494, 6.336, 5.033], [10.062, 4.77, 3.836], [9.544, 3.307, 9.345], [4.041, 6.284, 6.917], [8.489, 10.597, 6.667], [10.846, 10.776, 8.016], [4.588, 1.163, 1.28], [0.707, 1.097, 0.73], [2.969, 0.273, 4.971], [4.253, 7.885, 3.147], [1.896, 1.139, 9.636], [10.705, 0.536, 2.905], [3.295, 5.958, 9.727], [4.601, 1.52, 5.94], [10.164, 2.463, 4.16], [4.844, 0.286, 3.681], [5.131, 9.952, 1.862], [1.476, 6.624, 0.62], [9.965, 6.958, 1.668], [1.163, 1.568, 4.49], [2.808, 3.522, 9.683], [8.106, 3.518, 3.756], [8.821, 10.412, 4.156], [2.579, 4.63, 7.625], [1.462, 7.995, 2.716], [0.213, 8.576, 0.597], [7.374, 8.568, 5.712], [7.985, 5.739, 2.793], [3.175, 8.41, 1.093], [6.397, 2.542, 5.092], [4.363, 1.864, 9.892], [1.279, 10.185, 1.671], [6.382, 4.817, 4.499], [5.746, 7.686, 7.968], [10.629, 5.989, 6.117], [6.752, 3.972, 1.702], [1.827, 9.457, 8.103], [2.125, 4.406, 0.829], [8.547, 8.132, 3.405], [10.717, 6.974, 3.933], [8.606, 10.582, 9.083]], "Si": [[0.535, 5.388, 2.303], [3.851, 6.245, 0.807], [3.671, 2.617, 7.726], [6.588, 9.496, 3.692], [8.695, 5.4, 9.313], [3.482, 7.89, 8.377], [7.666, 8.891, 7.946], [6.237, 6.423, 6.11], [0.768, 10.279, 10.165], [2.655, 2.211, 0.583], [10.513, 9.126, 2.896], [1.259, 5.193, 9.667], [1.345, 10.709, 6.33], [3.098, 9.838, 3.049], [6.179, 2.308, 0.101]]}}, "structure_relaxed_by_dft": {"cubic_cell_side_angstrom": 11.07, "positions_angstrom": {"Ca": [[8.392, 3.932, 6.588], [9.483, 3.084, 1.291], [2.1, 7.699, 5.329], [1.599, 4.462, 4.984], [7.243, 1.097, 2.67], [4.636, 9.431, 6.126], [9.085, 10.371, 0.683], [4.099, 10.194, 9.891], [10.294, 7.849, 9.625], [0.645, 2.415, 7.437], [6.705, 7.994, 1.226], [5.4, 4.79, 8.867], [6.409, 1.044, 7.99], [4.067, 3.139, 3.326], [10.177, 8.568, 6.099]], "Ni": [[8.179, 6.67, 7.404], [7.568, 3.901, 10.564], [2.709, 6.154, 2.717], [8.445, 5.956, 0.418], [6.359, 7.155, 3.98], [4.47, 3.708, 0.589], [6.409, 0.084, 0.001], [2.375, 0.948, 2.659], [10.417, 1.083, 9.855], [1.043, 10.236, 4.125], [5.167, 5.713, 2.445], [4.796, 7.446, 10.164], [2.968, 0.494, 7.54], [6.086, 5.596, 0.254], [0.926, 2.923, 2.406], [6.643, 0.022, 5.24], [8.428, 1.533, 5.366], [8.125, 1.654, 10.089], [6.631, 9.248, 9.797], [7.205, 7.015, 9.678], [1.345, 6.645, 7.773], [2.107, 8.415, 10.245], [4.733, 3.982, 6.18], [10.678, 5.294, 11.003], [9.195, 1.456, 7.83], [10.459, 0.472, 5.585], [0.608, 2.942, 10.682], [4.278, 5.947, 4.59], [10.404, 5.407, 8.084], [8.403, 6.273, 4.977], [10.01, 4.811, 3.813], [9.684, 3.371, 9.38], [4.02, 6.267, 6.842], [8.504, 10.578, 6.673], [10.799, 10.736, 7.988], [4.469, 1.12, 1.206], [0.667, 0.795, 0.794], [2.927, 0.362, 5.032], [4.316, 8.019, 3.301], [2.026, 1.166, 9.735], [10.615, 0.488, 2.907], [2.676, 6.085, 9.844], [4.583, 1.536, 5.993], [10.139, 2.478, 4.117], [4.841, 0.319, 3.764], [5.065, 9.994, 1.838], [1.348, 6.869, 0.779], [10.074, 7.187, 1.573], [1.116, 1.629, 4.482], [2.833, 3.53, 9.757], [8.098, 3.503, 3.786], [8.771, 10.337, 4.195], [2.658, 4.606, 7.65], [1.627, 8.324, 2.704], [0.43, 9.169, 0.867], [7.337, 8.528, 5.716], [7.955, 5.712, 2.7], [3.487, 8.144, 1.116], [6.343, 2.465, 4.985], [4.411, 1.852, 9.914], [2.52, 10.348, 0.97], [6.314, 4.76, 4.41], [5.715, 7.652, 7.925], [10.542, 5.965, 5.927], [6.645, 3.869, 1.868], [1.763, 9.309, 8.039], [2.044, 4.529, 0.783], [8.533, 8.076, 3.397], [10.901, 6.97, 3.78], [8.581, 10.571, 9.086]], "Si": [[0.468, 5.319, 2.227], [3.847, 5.963, 0.657], [3.693, 2.599, 7.801], [6.5, 9.454, 3.697], [8.63, 5.382, 9.314], [3.347, 7.722, 8.37], [7.677, 8.862, 7.932], [6.216, 6.32, 6.098], [0.858, 10.344, 10.02], [2.549, 2.237, 0.711], [10.478, 9.154, 2.976], [1.001, 4.756, 9.332], [1.31, 10.644, 6.331], [3.145, 9.929, 3.167], [6.211, 2.297, 0.153]]}}, "run_times": ["tight r²SCAN relaxation in our DFT code, 6 runs (100 atoms): 22 to 45 s each on 16 vCPUs (AMD EPYC).", "r²SCAN relaxations in our DFT code at a strain of each sign, 29 runs (100 atoms): 46 to 110 s each on 16 vCPUs (AMD EPYC, Intel Xeon)."]}